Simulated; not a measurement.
{"film": "amorphous In–Ga–Zn oxide (In:Ga:Zn = 4:2:3)", "defect": "an oxygen vacancy", "series": "Oxygen vacancies in amorphous In–Ga–Zn oxide (In:Ga:Zn = 4:2:3), from site to site", "method": "Plane-wave PAW DFT in our DFT code, at the one k-point (¼, ¼, ¼) and at the film's own fixed lattice. r²SCAN found the structures, with the middle of a smooth cutoff at 330 eV in the searches and then at 540 eV. HSE06, DD-PBE0 and HISS are single points at those structures, at 510 eV. DD-PBE0 has 1/ε∞ = 0.267 of exact exchange, by the film's calculated ε∞, and HISS is a double range-separated hybrid. An even number of electrons was relaxed without spin, and then tested for a lower magnetic state in r²SCAN, but in the hybrids only at saddles with a narrow gap. \"HSE06, relaxed\" is no single point, but has each structure converged again in HSE06. At each charge DFT relaxed starting structures about the site, and for a full shell that stayed there a learned potential proposed more. The lowest form at the site was taken, which needn't be the lowest in the cell. Where hops were searched, it then settled, step by step, into any lower minimum that it reaches with its electrons kept, either over less than 0.2 eV or, if that minimum is no hop away, by a way no higher than its lowest hop. Values are for the settled form unless they say otherwise. A vacancy lies at that O site of the perfect film which is left over when all O are matched to those by the least movement, so it can move while trapped electrons stay on some of the same metals. An ionised one often settles at another site, and its main level then includes that move. Annealing, which wasn't done, would let an ionised one find lower sites and the glass close up further about it, and so raise its levels. A formation energy has the Fermi level at the conduction edge, counts O from ½O₂ and H from ½H₂ at rest, and has Kumagai and Oba's correction for a charge's images. A level (q/q′) is the Fermi level at which those charges tie. Levels are counted from the same method's conduction edge in the perfect cell, with its atoms at rest, so a negative one is in the gap and a positive one in the band. That edge is at Γ, from a 2×2×2 mesh. Electrons that spread over more than a quarter of the atoms are the band's, and give no value. Atoms' shares and charges, lengths and harmonic wavenumbers are r²SCAN's. A free energy adds the ideal gas and three modes for each atom that comes or goes, and no other change in the film's vibrations or edges. To see whether the glass itself had relaxed, each full shell's form was undone, with any missing O put back in the best of up to 25 holes. A form one hop away wasn't, and may include such a gain. It's the end of one of the lowest few hops, and others may end lower. In, Ga and Zn count as bonded to O within 2.65, 2.35 and 2.5 Å, and to H within 2.45, 2.2 and 2.25. A bond to O is broken or made if it passes that by 0.15 Å on both sides. Coordinates are in Å from the O, the vacant site, the H or the middle of two H.", "film's_making": "The film is modelled by 6 cubic, periodic and stoichiometric cells of 168 atoms, with no surface and no hydrogen of their own. A learned potential cooled each from a melt, at 10 K/ps from 1,900 to 700 K, at no pressure. 2 more of this film's cells were dropped for beginning to crystallise. r²SCAN relaxed the cells to zero pressure, though a cube keeps a shear stress of about 1 GPa, and aged them: it put a vacancy (neutral, and +2) or a proton at each O, or a hydride beside each metal atom, relaxed, undid that and relaxed again, and kept any form that was over 0.04 eV lower with no O–O or metal–metal bond. A wider search can still find lower ones. A sputtered or ALD film isn't made so, and its structure may differ.", "known_errors": "At 34 sites r²SCAN's search was repeated with twice the effort and another seed. Of their 60 forms, 49 kept their energy within 0.05 eV. Seven came out lower, by up to 0.4 eV (about 30% of r²SCAN's gap), and four higher, by up to 0.75. Forms in five compositions were relaxed again in cells eight times as large, in r²SCAN at the lower cutoff and with no new search. Some bare vacancies then gave their electrons to the band, and fell by 0.4 to 1.5 eV (30% of r²SCAN's gap or more), so the small cell can hold forms that a film wouldn't. They were all three neutral ones whose filled level lay within 0.3 eV of the conduction edge, three of 13 from there to 0.7, and seven of nine at +1 within 0.6, but none of 13 deeper forms. With electrons kept at the defect, 39 levels moved by 0.05 eV (root mean square; 4% of that gap), and 81 formation energies by 0.06, but 20 others, in which more than five atoms move over 0.5 Å, by 0.18 (15%). At the same structures, 16 r²SCAN levels differed in VASP by 0.04 eV, and 40 formation energies by 0.07 (root mean squares; 3 and 5% of the gap). From each method's conduction edge, 29 levels lay on average 0.57 eV higher in r²SCAN than in the RPA with G₀W₀'s edge, and 0.40 higher in HSE06 (19 and 14% of G₀W₀'s gap). DD-PBE0's and HISS's differed from the RPA's by 2 and 5% of it (root mean squares), though their gaps are 17% wider. Where the ionised vacancy barely stays at its site, how far it settles depends on the search. ", "lab_check": "We found no measured thermodynamic level or formation energy of this defect in an amorphous film, so those and their trends with composition are unchecked. In crystalline ZnO, each method makes the vacancy deep, with no stable +1 charge, as is observed. Its filled level's depth there was 32% (1.0 eV) less than its absorption peak's energy in HSE06, which misses our bar of 0.8 eV, and 9 to 11% less in DD-PBE0 and HISS. With no bar set, 53 neutral vacancies' filled levels in amorphous InGaZnO₄ were compared with the mean optical depths of states in two sorts of transistor, which were put down to vacancies only by comparison with DFT. On average HSE06's were 17 and 31% too shallow, DD-PBE0's 36 and 13% too deep, and HISS's within 15%. HSE06's gap of amorphous InGaZnO₄ is 21% under measured ones, and DD-PBE0's and HISS's are 8 to 9% over.", "cell": {"atoms": "In32 Ga16 Zn24 O96", "side_Å": 12.96, "film's_density_g/cm³": 6.04}, "site": "cell 4, site 127 (In3Zn), an O that was chosen at random, apart from its cell's others", "that_O_in_the_perfect_film": {"its_metals_(and_how_many_O_each_has)": "Zn at 2.08 Å (5 O), In at 2.11 Å (6 O), In at 2.18 Å (6 O), In at 2.21 Å (6 O)", "Bader_charge_e": -1.29, "electron's_potential_energy_over_the_mean_at_O_eV": 0.21, "atoms_within_3.5_Å_xyz": "O 0.00 0.00 0.00; Zn -1.98 0.62 -0.04; In 1.98 0.72 0.01; In -0.11 -0.78 2.03; In 0.55 -1.87 -1.04; O -2.18 -1.07 1.15; O -0.15 -2.67 0.90; O 1.33 1.59 -2.01; O 2.53 -1.31 -0.54; O 2.05 -0.53 1.98; O -0.08 1.41 2.71; O -1.98 1.70 -1.67; Zn -0.33 2.70 -1.64; O -0.13 -1.19 -2.95; Ga 0.50 2.84 1.69; O 2.14 2.41 1.12; Ga -2.07 -2.79 0.37; O -2.59 1.80 1.52"}, "cell's_gap_eV": {"r²SCAN": 1.03, "HSE06": 2.09, "DD-PBE0": 2.94, "HISS": 3.02, "HSE06, relaxed": 2.14}, "calculated_static_permittivity_in_the_correction": 13.1, "charges": [{"charge": "+2", "starting_structures": "28, of which 4 went to another place or bonding", "has_settled_at_another_O_site": {"its_metals_(and_how_many_O_each_has)": "Ga at 1.85 Å (4 O), Ga at 2.03 Å (5 O), In at 2.24 Å (6 O), In at 2.29 Å (6 O)", "Bader_charge_e": -1.32, "electron's_potential_energy_over_the_mean_at_O_eV": 0.07}, "from_the_chosen_site_Å": 3.05, "film's_change": {"furthest_move": "O by 3.09 Å", "move_over_0.5_Å": "2 O and 1 Ga", "bonds_broken": "1 In–O and 2 Ga–O", "bonds_made": "2 In–O, 1 Ga–O and 1 Zn–O"}, "atoms_within_3.5_Å_xyz": "O -1.89 0.38 -1.10; Ga 0.74 1.02 1.89; In -2.13 -0.38 0.81; O 0.46 2.30 0.56; O -0.93 -2.11 0.99; Ga 1.04 2.04 -1.13; O -0.88 0.31 2.39; In -0.09 -2.47 -0.80; O 2.32 0.81 -1.30; O 2.27 -0.01 1.65; O 2.02 -1.99 -0.70; O 0.06 -1.49 -2.71; In 2.01 -0.70 -2.64; Zn -1.87 -0.82 -2.74; O -0.14 2.27 -2.55", "formation_energy_eV": {"r²SCAN": 2.14, "HSE06": 2.21, "DD-PBE0": 2.96, "HISS": 3.14, "HSE06, relaxed": 2.25}, "of_which_the_images'_correction_in_r²SCAN_eV": 0.39, "a_lower_form_one_hop_away": {"hop": "the vacancy moves", "barrier_in_r²SCAN_eV": 0.36, "formation_energy_eV": {"r²SCAN": 2.03, "HSE06": 2.22, "DD-PBE0": 2.98, "HISS": 3.23, "HSE06, relaxed": 2.26}}, "formation_energy_at_the_chosen_site,_before_it_settles_eV": {"r²SCAN": 3.28, "HSE06": 3.45, "DD-PBE0": 4.23, "HISS": 4.5, "HSE06, relaxed": 3.5}}, {"charge": "+1", "starting_structures": "3, of which 3 gave electrons to the conduction band", "no_form": "r²SCAN found none here, and the hybrids weren't tried."}, {"charge": "0", "starting_structures": "38, of which 10 gave electrons to the conduction band", "trapped_electrons": {"of_the_highest_filled_level": "In with 5 O has 15% (and gains 0.54 e), In with 5 O has 9% (and gains 0.28 e), In with 5 O has 5% (and gains 0.15 e)", "closest_of_those_metals": "In–In at 2.99 Å, against 3.14 in the perfect film"}, "film's_change": {"furthest_move": "O by 0.26 Å", "bonds_broken": "1 Zn–O"}, "atoms_within_3.5_Å_xyz": "In 1.84 0.62 -0.03; In -0.08 -0.77 2.05; Zn -2.14 0.75 -0.04; In 0.62 -1.90 -1.09; O -2.05 -0.92 0.98; O -0.13 -2.62 0.87; O 1.28 1.59 -2.02; O 2.06 -0.57 1.99; O -1.82 1.60 -1.68; O -0.10 1.37 2.66; O 2.61 -1.44 -0.53; O -0.13 -1.19 -2.96; Zn -0.31 2.78 -1.64; Ga 0.50 2.83 1.67; O 2.11 2.33 1.07; Ga -2.04 -2.74 0.32", "trapped_electrons'_Kohn–Sham_level_eV": {"r²SCAN": -0.01, "HSE06": -0.36, "DD-PBE0": -1.06, "HISS": -0.65, "HSE06, relaxed": -0.64}, "formation_energy_eV": {"r²SCAN": 3.78, "HSE06": 3.6, "DD-PBE0": 3.68, "HISS": 4.14, "HSE06, relaxed": 3.57}}], "level_(+2/0)_from_the_conduction_edge_eV": {"r²SCAN": 0.82, "HSE06": 0.7, "DD-PBE0": 0.36, "HISS": 0.5, "HSE06, relaxed": 0.66}, "that_level_with_the_lower_forms_one_hop_away_eV": {"r²SCAN": 0.87, "HSE06": 0.69, "DD-PBE0": 0.35, "HISS": 0.46, "HSE06, relaxed": 0.66}, "stable_charge_at_the_conduction_edge,_before_any_hop": {"r²SCAN": "+2", "HSE06": "+2", "DD-PBE0": "+2", "HISS": "+2", "HSE06, relaxed": "+2"}, "those_methods_agree_on_it": true, "levels_with_every_charge_at_the_chosen_site_eV": {"(+2/0)": {"r²SCAN": 0.25, "HSE06": 0.08, "DD-PBE0": -0.27, "HISS": -0.18, "HSE06, relaxed": 0.04}}, "notes": ["At charge 0, in r²SCAN, the highest filled level lies over the conduction edge or within 0.3 eV of it, so in a larger cell the band may take its electrons.", "At charge 0, r²SCAN's search found a way under 0.2 eV high on which it gives electrons to the conduction band."], "note_on_the_runs": "A run of rough relaxations has up to four, with the time of all and the steps of the longest.", "run_times": ["rough r²SCAN relaxations of a search, in our DFT code, 30 runs (167 to 168 atoms): 74 to 715 s each on 8 vCPUs (AMD EPYC, Intel Xeon).", "relaxations with a learned potential, and not DFT, 2 runs (167 atoms): 4 to 8 s each on one shared H100.", "r²SCAN relaxation and single point, in our DFT code, 3 runs (167 atoms): 229 to 280 s each on 8 vCPUs (AMD EPYC).", "single points in HSE06, DD-PBE0, HISS, with the search for lower states, in our DFT code, 4 runs (167 to 168 atoms): 37 to 47 s each on one H200.", "HSE06 relaxation and single point, in our DFT code, 4 runs (167 to 168 atoms): 24 to 30 s each on one H200.", "the molecule O₂ in each method, in our DFT code (2 atoms): 291 s on 8 vCPUs (AMD EPYC).", "r²SCAN force constants by finite differences, in our DFT code (168 atoms): 205 s on 8 vCPUs (AMD EPYC).", "r²SCAN relaxation and single point, in our DFT code (168 atoms): 13 s on one H200.", "single points in r²SCAN, HSE06, DD-PBE0, HISS, with the search for lower states, in our DFT code (168 atoms): 120 s on one H200.", "single points in HSE06, with the search for lower states, in our DFT code (168 atoms): 39 s on one H200."]}